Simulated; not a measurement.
{"formula": "C3H8N2O6Zn", "space_group": "P2_12_12_1", "property": "Bader charges", "method": {"name": "r²SCAN+rVV10, with Bader's analysis of the density", "program": "our DFT code", "known_error": "In our tests on over 100 crystals, our DFT code's and VASP's mean charges of an element differed by 0.01 e in the median, and by about 0.3 e at most, in perchlorates, where our DFT code's match a calculation with all the electrons."}, "notes": ["Sites are numbered by element in the order of the structure's list, and are given only where an element's atoms differ by 0.05 e or more.", "A Bader charge is not an oxidation state: in a salt it's usually smaller, and in an alloy it also counts how the atoms share the space.", "Our own script averages the atoms' charges, and gives any maximum of the density on a bond between two like atoms of a non-metal or metalloid to those atoms.", "The remaining notes are on the crystal's structure and ground state.", "The gap in r²SCAN+rVV10 is typically 20 to 30% too narrow, by our tests."], "structure": {"cell": {"a": 7.208, "b": 7.928, "c": 13.786}, "sites": [["N", "4a", 0.1865, 0.213, 0.0396], ["N", "4a", 0.2323, 0.6845, 0.4639], ["H", "4a", 0.0031, 0.3273, 0.4908], ["H", "4a", 0.0086, 0.9885, 0.7179], ["H", "4a", 0.0238, 0.9233, 0.3062], ["H", "4a", 0.0877, 0.6894, 0.4612], ["H", "4a", 0.2324, 0.2651, 0.1028], ["H", "4a", 0.212, 0.2795, 0.8976], ["H", "4a", 0.2447, 0.0956, 0.0365], ["H", "4a", 0.225, 0.4377, 0.9796], ["Zn", "4a", 0.2394, 0.2828, 0.6642], ["C", "4a", 0.0001, 0.9807, 0.2341], ["C", "4a", 0.0097, 0.0581, 0.7869], ["C", "4a", 0.0102, 0.6916, 0.9942], ["O", "4a", 0.0733, 0.4959, 0.6415], ["O", "4a", 0.0824, 0.1282, 0.5736], ["O", "4a", 0.0854, 0.9217, 0.1627], ["O", "4a", 0.0945, 0.1973, 0.7889], ["O", "4a", 0.1109, 0.6022, 0.2719], ["O", "4a", 0.1194, 0.6071, 0.0468]], "relaxed_in": "r²SCAN+rVV10", "starting_structure": "a measured one from the Crystallography Open Database"}, "values": {"mean_charges_e": {"N": -0.78, "H": 0.33, "Zn": 1.44, "C": 1.7, "O": -1.27}, "charges_of_unlike_sites_e": {"N1": -0.73, "N2": -0.83, "H1": 0.1, "H2": 0.1, "H3": 0.06, "H4": 0.5, "H5": 0.42, "H6": 0.52, "H7": 0.45, "H8": 0.52}, "mean_basin_volumes_Å3": {"N": 13.7, "H": 4.2, "Zn": 8.7, "C": 6.4, "O": 15.8}}, "ground_state": {"method": "r²SCAN+rVV10", "program": "our DFT code", "energy_above_hull_meV_per_atom": 173, "magnetic_order": "none"}, "notes_on_the_results": {"notes": ["The basins leave out 7% of the cell, where the density is under 0.001 electrons per bohr³."]}, "run_times": {"this_property": ["Our DFT code, r²SCAN+rVV10 single point with Bader charges (80 atoms, 48 k-points): 71 s on 16 vCPUs (Intel Xeon)."]}}